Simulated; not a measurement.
{"formula": "Si", "crystal": "Si", "space_group": "Fd-3m", "property": "how much a point defect lowers the lattice thermal conductivity", "of": {"defect": "Fe on Si's site", "site": "8a (0.125, 0.125, 0.125)", "charge": 0, "unpaired_electrons": 4, "masses_amu": {"Fe": 55.8, "Si": 28.1}, "1e20_per_cm3_as_percent_of_the_atoms": 0.2}, "method": {"programs": "VASP 6.6.1, with our own scripts for the relaxations and force constants", "steps": ["The defect's spin and starting structure were taken from a separate search of ours in VASP, among several structures. By that search's energies in r²SCAN, set against HSE06's band edges, this is its stable charge for Fermi levels from 0.3 to 0.71 eV above the valence-band top, in a gap of 1.14 eV.", "The aim was to relax it in r²SCAN in supercells of 64 and 216 sites, and in HSE06 and PBEsol in 64, and to take its force constants from moving the nearby atoms by ±0.02 Å, for its scattering of phonons. The runs have a cutoff of 420 eV and one k-point, away from Γ, but for r²SCAN's relaxation in the small supercell, which has 4 symmetric ones."], "sites_in_the_supercells": {"small": 64, "large": 216}}, "no_result": "Its force constants in r²SCAN, in the small supercell, leave one distortion unstable, but relaxing along that gained under 1 meV. So either its well is too flat for these force constants to resolve, or the single k-point has softened it, and no harmonic scattering rates can be given.", "structure": {"host": {"cell_in_Å": {"r²SCAN": {"a": 5.44}, "HSE06": {"a": 5.432}, "PBEsol": {"a": 5.436}}, "sites_in_r²SCAN": [["Si", "8a", 0.125, 0.125, 0.125]], "origin_choice": 2, "starting_structure": "a measured one from the Crystallography Open Database"}}, "run_times": ["r²SCAN relaxation in VASP, 4 runs (64 atoms): 197 to 1,569 s each on 32 vCPUs (AMD EPYC, Intel Xeon).", "r²SCAN relaxation in VASP, 2 runs (64 atoms): 114 to 203 s each on 16 vCPUs (AMD EPYC).", "r²SCAN force constants in VASP, 2 runs (64 atoms): 1,704 to 2,881 s each on 16 vCPUs (AMD EPYC, Intel Xeon).", "the change in the force constants, and the supercell's stability: 2 s on 4 vCPUs (AMD EPYC)."]}